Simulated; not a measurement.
{"formula": "La2PdAl6Si4", "space_group": "R-3m", "property": "optical response and colour of a metal", "method": {"name": "r²SCAN", "program": "dft", "known_error": "In our tests on 21 metals, its reflectance near 633 nm missed the measured one by 4 percentage points in the median, but by 19 to 28 in copper, TiN and AuAl₂, and in an earlier test by 38 in VN."}, "notes": ["The spectrum is that of independent particles, without local fields or spin–orbit coupling. The free electrons' damping isn't calculated, but taken as 0.1 eV. The transitions between bands are smeared by 0.1 eV, and their lifetimes, which would smooth peaks and dips, are left out.", "A reflectance is a flat surface's at normal incidence, and the colour is that of its mirror reflection in daylight. They and ε are means over polarisations. The film is free-standing and has that mean ε, and the sunlight is AM1.5G. The sphere is far smaller than the wavelength, and a value for a range is a mean over photon energy. The dip is the lowest clear local minimum from 390 to 750 nm, and its place is only rough.", "r²SCAN misplaces the f levels of La, so the transitions from or to them are unreliable.", "The lowest plasmon is taken as the first energy at which ε₁ rises through zero with an ε₂ under 2, or under 5 if that zero is sharp. The strongest peak of energy loss can lie far higher. Over 8 eV ε₁ often grazes zero, so the plasmon can be many eV wide, and another zero could have counted. Its energy hasn't been tested against measurement."], "structure": {"cell": {"a": 4.192, "c": 53.072}, "sites": [["La", "6c", 0, 0, 0.4326], ["Pd", "3a", 0, 0, 0], ["Al", "6c", 0, 0, 0.0477], ["Al", "6c", 0, 0, 0.1842], ["Al", "6c", 0, 0, 0.3192], ["Si", "6c", 0, 0, 0.1365], ["Si", "6c", 0, 0, 0.2696]], "relaxed_in": "r²SCAN", "starting_structure": "a guess, made by putting other elements into another crystal's structure, and relaxing or resizing it with learned potentials"}, "values": {"unscreened_plasma_energy_of_free_electrons_eV": 3.58, "least_unscreened_plasma_energy_over_polarisations_eV": 1.99, "polarisation_of_plasmon_and_onset": "across c", "lowest_plasmon_eV": 14.75, "interband_onset_eV": null, "reflectance_percent": {"450 nm": 49, "550 nm": 47, "633 nm": 51, "650 nm": 51}, "permittivity_at_633_nm": {"ε1": 6.9, "ε2": 22}, "dip_in_reflectance": {"wavelength_nm": 500, "reflectance_percent": 46}, "interband_ε2": {"0.5 eV": 19, "0.75 eV": 23, "1 eV": 23, "1.25 eV": 16, "1.5 eV": 15, "2 eV": 21, "3 eV": 16, "5 eV": 9.6}, "colour_CIELAB": {"L*": 75, "a*": 4, "b*": 0, "C*": 4}, "sunlight_absorbed_by_an_opaque_piece_percent": 50, "daylight_through_a_10_nm_film_percent": 25, "width_of_hyperbolic_range_eV": 0.0, "absorption_of_a_small_sphere_in_water_um2_per_um3": {"400 to 700 nm": 12, "700 to 1350 nm": 5.8}, "mean_interband_ε2_from_800_to_2500_nm": 19}, "ground_state": {"method": "r²SCAN", "program": "dft", "energy_above_hull_meV_per_atom": 0, "magnetic_order": "none"}, "notes_on_the_results": {"notes": ["The free electrons' plasma energy is 3.58 eV (4.2 across c and 2.0 along c). The plasmon is given for light polarised across c, where the crystal conducts best. That polarisation's ε₁ first rises through zero at 1.17 eV, but with an ε₂ of 16 that is too damped to count as a plasmon. The lowest zero that is sharp, or has little loss, is the plasmon at 14.75 eV.", "Up to 8 eV, the mean ε₂ of the transitions between bands has a local peak of 22 at 1.9 eV. For light polarised across c, the ε₂ of the transitions between bands is already over 1 at 0.3 eV, the lowest energy that is looked at, so no onset is given. A clear window, in which it stays under 1 just above the plasmon, is looked for only where the plasmon lies under 5 eV.", "At 633 nm, depending on the polarisation, it reflects 52% across c and 49% along c, a contrast of 4 points by the unrounded values.", "Between 0.5 and 5 eV, a small sphere of it in water absorbs with its most prominent peak at 1.24 eV, where its cross-section for each volume is 6.9 μm² per μm³ and ε is 2.5 + 14i for the polarisation that absorbs most. By 5 eV that cross-section has risen further, to 54. The sphere's plasmon needs ε₁ near −3.5 and a small ε₂.", "From 0.43 eV to 1.17 eV, ε₁ is negative for one polarisation and positive for another, and that is the widest of several such stretches. But to count as hyperbolic it has to be larger in size than ε₂ in both, and no such range is 0.05 eV wide. Within that stretch it comes nearest at 0.60 eV, where ε is −25 + 24i across c and 23 + 27i along c."]}, "run_times": {"this_property": ["r²SCAN single point with independent-particle optics (13 atoms, 256 k-points, 106 empty bands, k·p interpolation between the k-points): 24 min on 4 vCPUs (AMD EPYC)."]}}